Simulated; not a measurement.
{"formula": "ZnSnAs2", "space_group": "I-42d", "property": "surface energy and band edges", "of": {"face": "(1 0 1)", "terminations": ["half a plane of Zn, with As at 0.65 Å beneath it as cut", "half a plane of Zn, with As at 0.53 Å beneath it as cut"]}, "method": {"name": "r²SCAN+rVV10 on a slab, with HSE06 for the band edges that are marked so", "program": "dft", "known_error": "We haven't tested such a face's values against measurement."}, "notes": ["The surface stress is rough: in our test on one face of a metal, it went from 0.8 to 1.9 N/m with the mesh and the thickness.", "The cut leaves half of one plane on each side, and a face that ends in a whole plane can have very different values.", "The cut breaks 7.8 Zn–As (2.45 Å) and 2.6 Sn–As (2.61 Å) bonds per nm², for the two new faces together.", "The slab's two sides differ, so its energy and stress are their means, and any pair of numbers is in the order of the terminations.", "The slab is bare and stoichiometric. A learned potential (PET-OMat) chose its cut and starting positions, from which r²SCAN+rVV10 relaxed it, with its middle held. A reconstruction may have been missed.", "The remaining notes are on the crystal's structure and ground state.", "The ground state's two gaps alone don't show whether spin–orbit coupling has inverted the bands."], "caution": "Some of these results are doubtful; see the notes after them.", "values": {"mean_surface_energy_J_per_m2": 0.93, "ionisation_energy_eV": null, "electron_affinity_eV": null, "mean_tensile_surface_stress_averaged_over_directions_N_per_m": 1.2, "outer_atoms_move_out_from_slab_middle_A": [{"Zn": -0.86}, {"Zn": -0.94}]}, "structure": {"cell": {"a": 5.84, "c": 11.715}, "sites": [["Zn", "4a", 0, 0, 0], ["Sn", "4b", 0, 0, 0.5], ["As", "8d", 0.2262, 0.25, 0.125]], "relaxed_in": "r²SCAN+rVV10", "starting_structure": "a measured one from the Crystallography Open Database", "slab": {"atoms": 64, "thickness_A": 20.9, "surface_cell": {"a": 5.84, "b": 13.09, "gamma": 90.0}}}, "ground_state": {"method": "r²SCAN+rVV10", "program": "dft", "energy_above_hull_meV_per_atom": 0, "magnetic_order": "none"}, "notes_on_the_results": {"notes": ["Once relaxed, the slab seems to have an electric field inside, which tilts its levels from one face to the other. So its levels are unreliable, and aren't given as values.", "Relaxing forms new As–As bonds of 2.53 Å.", "It moves As atoms by up to 1.2 Å, so the values are of a face that has rearranged, and may no longer end as it was cut.", "The slab has next to no gap, because its faces have states of their own or charge passes between them. Moments or a larger reconstruction could open a gap and lower the energy.", "The values leave out spin–orbit coupling, which takes the crystal's gap from 0.37 to 0.27 eV, and can move both band edges. If it inverts the bands, the real face may have states that cross the gap.", "Another cut of this face gives 0.95 J/m², as the mean of its two sides.", "Another cut of this face gives 0.85 J/m².", "The remaining notes are on the crystal's structure and ground state.", "In r²SCAN+rVV10, a gap as narrow as this crystal's is often half the real one, or less."]}, "run_times": {"this_property": ["The learned potential PET-OMat, first guess at the structure, which DFT may not use (8 atoms): 7 s on 4 vCPUs (Intel Xeon).", "The learned potential PET-OMat, screening and relaxations of candidate slabs, 4 runs (at most 128 atoms): from 26 s (1 face) to 2.6 min (13 faces) on 16 vCPUs, summing to 4.7 min.", "r²SCAN+rVV10 relaxation in a fixed cell, 12 runs (cell with vacuum): from 1.9 min (24 atoms, 16 k-points, 4 steps) to 63 min (64 atoms, 21 k-points, 5 steps) on 16 vCPUs, summing to 3.0 h.", "r²SCAN+rVV10 single point, 19 runs: from 27 s (24 atoms, 12 k-points, cell with vacuum) to 12 min (48 atoms, 50 k-points, cell with vacuum) on 16 vCPUs, summing to 51 min.", "r²SCAN+rVV10 single point, 4 runs: from 35 s (16 atoms, 105 k-points) to 2.2 min (24 atoms, 9 k-points, cell with vacuum) on 4 vCPUs, summing to 4.4 min.", "r²SCAN+rVV10 single point, 2 runs (64 atoms, 50 k-points, cell with vacuum): 6.9 to 7.7 min each on 32 vCPUs (AMD EPYC).", "r²SCAN+rVV10 single point with band energies, 3 runs (cell with vacuum): from 3.1 min (40 atoms, 16 k-points, bands at 20 k-points) to 11 min (64 atoms, 15 k-points, bands at 18 k-points) on 16 vCPUs (AMD EPYC), summing to 23 min.", "r²SCAN+rVV10 single point with band energies, 2 runs (8 atoms, bands at 1 k-point): 9 s (75 k-points) and 10 s (5×5×5 k-mesh) on 4 vCPUs (AMD EPYC).", "r²SCAN+rVV10 single point with band energies (64 atoms, 50 k-points, bands at 22 k-points, cell with vacuum): 44 min on 32 vCPUs (Intel Xeon).", "HSE06 single point with band energies (8 atoms, 75 k-points, bands at 2 k-points): 48 s on 16 vCPUs (Intel Xeon).", "HSE06 single point, 3 runs (cell with vacuum): from 6.6 min (24 atoms, 12 k-points) to 55 min (48 atoms, 6 k-points) on 16 vCPUs (AMD EPYC), summing to 69 min.", "HSE06 single point, 2 runs (48 atoms, cell with vacuum): 72 min (8 k-points) and 77 min (6 k-points) on 32 vCPUs (Intel Xeon).", "Together these used 199 vCPU-hours.", "These runs were for 5 cuts of its faces together."]}}